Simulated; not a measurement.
{"formula": "Sr3SiO", "space_group": "Imma", "property": "band gap", "method": {"name": "HSE06, without phonons or spin–orbit coupling, but for the values that name the coupling", "program": "dft"}, "notes": ["The remaining notes are on the crystal's structure and ground state.", "A measured crystal that otherwise matches it is reported with a distortion to a lower symmetry, which the calculated one lacks."], "values": {"band_gap_eV": 0.57, "gap_type": "direct", "valence_top_at": "Γ", "conduction_bottom_at": "Γ", "least_direct_gap_eV": 0.57, "band_gap_with_spin_orbit_eV": 0.57}, "structure": {"cell": {"a": 7.077, "b": 10.032, "c": 7.121}, "sites": [["Sr", "4e", 0, 0.25, 0.0594], ["Sr", "8g", 0.25, 0.5308, 0.25], ["Si", "4e", 0, 0.25, 0.504], ["O", "4a", 0, 0, 0]], "relaxed_in": "r²SCAN+rVV10", "starting_structure": "a guess, made by putting other elements into another crystal's structure, and relaxing or resizing it with learned potentials"}, "measured": ["The measured optical gap is 0.84 eV, from a Tauc plot for a direct gap, at room temperature, by diffuse reflectance, on a pressed powder, for the crystal whose published structure has space group Pnma (Ohashi et al., 2020).", "A measured optical gap includes the effect of vibrations, which usually narrow it, by as much as 1 eV in the widest gaps. The exciton's binding lowers it too, and only some calculations include that. It can lie above a calculated one where the gap is indirect or forbidden, or where it is read from a Tauc plot, which depends on the kind of transition that is assumed."], "ground_state": {"method": "r²SCAN+rVV10", "program": "dft", "energy_above_hull_meV_per_atom": 0, "band_gap_eV": 0.35, "magnetic_order": "none"}, "notes_on_the_results": {"notes": ["Spin–orbit coupling doesn't change the gap in r²SCAN on this structure, and so is taken not to change HSE06's."], "on_the_method": {"known_error": "In our tests on 27 semiconductors to which it gave under 1 eV, HSE06 missed the measured gap by 0.2 eV on average."}}, "run_times": {"this_property": ["HSE06 single point (10 atoms, 4×4×4 k-mesh): 14 s on 16 vCPUs (AMD EPYC).", "r²SCAN single point, 2 runs (10 atoms): 7 s (48 k-points) and 9 s (144 k-points) on 4 vCPUs (AMD EPYC).", "r²SCAN single point with band energies (10 atoms, 108 k-points, bands at 98 k-points): 9 s on 16 vCPUs (AMD EPYC).", "r²SCAN single point with band energies, 2 runs (10 atoms, 108 k-points, bands at 5 k-points): 9 to 10 s each on 4 vCPUs (AMD EPYC).", "r²SCAN+SOC single point with band energies (10 atoms, 4×4×4 k-mesh, with a search for the band edges over many further k-points): 10 s on 16 vCPUs (AMD EPYC).", "Together these used 11 vCPU-minutes.", "Of these, the runs added for a study of the band edges with spin–orbit coupling (methods run: r²SCAN, r²SCAN+SOC) used 7.4 vCPU-minutes.", "A calculation may also rest on runs that weren't added for it."]}}